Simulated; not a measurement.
{"formula": "Cr4ZnGaN2", "space_group": "P-6m2", "property": "altermagnetism and spin splitting", "method": {"name": "r²SCAN", "program": "dft", "known_error": "Its classing of a given order agreed with a second analysis for all 137 antiferromagnets in our tests, so it is as sure as the calculated order and structure."}, "notes": ["The remaining notes are on the crystal's structure and ground state.", "r²SCAN can give a metal moments that are too large, or that the real one lacks, and can choose the wrong order."], "caution": "The crystal's structure or ground state is in some doubt; see the notes after the results.", "values": {"is_altermagnet": false, "largest_spin_moment_within_a_sphere_μB": 2.39, "best_other_order_less_best_altermagnet_meV_per_magnetic_atom": -156}, "structure": {"cell": {"a": 2.857, "c": 13.176}, "sites": [["Cr", "2g", 0, 0, 0.3418], ["Cr", "2h", "1/3", "2/3", 0.1638], ["Zn", "1a", 0, 0, 0], ["Ga", "1d", "1/3", "2/3", 0.5], ["N", "2i", "2/3", "1/3", 0.2548]], "relaxed_in": "r²SCAN", "starting_structure": "a calculated one from the Open Quantum Materials Database"}, "ground_state": {"method": "r²SCAN", "program": "dft", "energy_above_hull_meV_per_atom": 65, "magnetic_order": "antiferromagnetic"}, "notes_on_the_results": {"notes": ["In the calculated order, spins are opposed in 2/3 of the Cr1–Cr1 pairs at 2.86 Å and in 2/3 of the Cr2–Cr2 pairs at 2.86 Å. An element's sites are numbered as they come in the structure. The real crystal's pattern can be another.", "It isn't an altermagnet, since a translation takes one spin's atoms to the other's, which makes the two spins' bands the same at every k-point. Of the orders that were searched, the best altermagnet lies 156 meV per Cr higher. That compares the best order of each sort on the structure and k-points of the search's rougher runs, and so leaves out what each gains by relaxing.", "The remaining notes are on the crystal's structure and ground state.", "In its magnetic order, a distortion strains the crystal by up to 2.1% and shifts atoms by up to 0.09 Å, which is averaged out in the structure that is given."]}}